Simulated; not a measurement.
{"formula": "C3BiH9", "space_group": "P-1", "property": "Bader charges", "method": {"name": "r²SCAN+rVV10, with Bader's analysis of the density", "program": "our DFT code", "known_error": "In our tests on over 100 crystals, our DFT code's and VASP's mean charges of an element differed by 0.01 e in the median, and by about 0.3 e at most, in perchlorates, where our DFT code's match a calculation with all the electrons."}, "notes": ["A Bader charge is not an oxidation state: in a salt it's usually smaller, and in an alloy it also counts how the atoms share the space.", "Our own script averages the atoms' charges, and gives any maximum of the density on a bond between two like atoms of a non-metal or metalloid to those atoms.", "The values leave out spin–orbit coupling.", "The remaining notes are on the crystal's structure and ground state.", "In a crystal of molecules, the gap in r²SCAN+rVV10 was typically 35 to 45% narrower than by G₀W₀ in our tests.", "With spin–orbit coupling a gap in r²SCAN+rVV10 is usually too narrow, so it needn't be nearer the real one than the gap without."], "values": {"mean_charges_e": {"C": -0.38, "Bi": 0.98, "H": 0.02}, "mean_basin_volumes_Å3": {"C": 13.1, "Bi": 31.5, "H": 7.1}}, "structure": {"cell": {"a": 6.01, "b": 6.382, "c": 8.628, "alpha": 101.54, "beta": 96.89, "gamma": 120.5}, "sites": [["C", "2i", 0.0223, 0.3659, 0.1684], ["C", "2i", 0.164, 0.2414, 0.7131], ["C", "2i", 0.4381, 0.7762, 0.6228], ["Bi", "2i", 0.3739, 0.6608, 0.8536], ["H", "2i", -0.0303, 0.8005, 0.402], ["H", "2i", -0.0695, 0.6777, 0.7212], ["H", "2i", 0.0061, 0.2301, 0.0612], ["H", "2i", 0.1779, 0.56, 0.1759], ["H", "2i", 0.0494, 0.128, 0.7868], ["H", "2i", 0.3125, 0.1984, 0.6888], ["H", "2i", 0.2444, 0.6742, 0.5334], ["H", "2i", 0.5302, 0.9813, 0.6496], ["H", "2i", 0.4306, 0.275, 0.4255]], "relaxed_in": "r²SCAN+rVV10", "starting_structure": "a measured one from the Crystallography Open Database"}, "ground_state": {"method": "r²SCAN+rVV10", "program": "our DFT code", "energy_above_hull_meV_per_atom": 170, "magnetic_order": "none"}, "notes_on_the_results": {"notes": ["The remaining notes are on the crystal's structure and ground state.", "Its volume ends 8% smaller than in the measured structure from which it began. The calculation leaves out thermal and zero-point expansion."]}, "run_times": {"this_property": ["Our DFT code, r²SCAN+rVV10 single point with Bader charges (26 atoms, 144 k-points): 16 s on 16 vCPUs (AMD EPYC)."]}}